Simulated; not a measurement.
{"formula": "CaRuAl4", "space_group": "Pmma", "property": "plasma frequency and Fermi velocity", "method": {"name": "r²SCAN", "program": "The DFT code and BoltzTraP2 26.3.1", "known_error": "In our tests on 28 metals, its plasma frequencies missed the measured ones by 13% in the median and were mostly too high, most of all in the magnets Fe and FeSn, at 1.7 and 2.6 times the measured."}, "notes": ["BoltzTraP2 interpolated the bands from 415 irreducible k-points. The sums over the Fermi surface are at 300 K, without spin–orbit coupling. The plasma frequency is Drude's, unscreened. All electrons are taken to have one mean free path λ, which isn't calculated. Correlations that make electrons heavier are left out."], "structure": {"cell": {"a": 7.821, "b": 4.074, "c": 7.013}, "sites": [["Ca", "2e", 0.25, 0, 0.3814], ["Ru", "2e", 0.25, 0, 0.8088], ["Al", "2a", 0, 0, 0], ["Al", "2f", 0.25, 0.5, 0.0434], ["Al", "4j", 0.0683, 0.5, 0.7009]], "relaxed_in": "r²SCAN", "starting_structure": "a calculated one from the Alexandria database"}, "values": {"plasma_frequency_eV": 3.95, "rms_fermi_velocity_1e5_m_per_s": 4.95, "resistivity_times_mean_free_path_1e-16_ohm_m2": 16.8, "lowest_plasma_frequency_eV": 2.47, "highest_plasma_frequency_eV": 4.87, "resistivity_times_mean_free_path_along_best_axis_1e-16_ohm_m2": 11.4, "resistivity_times_mean_free_path_along_worst_axis_1e-16_ohm_m2": 42.2}, "ground_state": {"method": "r²SCAN", "program": "dft", "energy_above_hull_meV_per_atom": 88, "magnetic_order": "none"}, "notes_on_the_results": {"notes": ["The plasma frequency is 4.87 eV along b, 4.11 along a and 2.47 along c, with a root mean square of 3.95. On their own k-mesh, these sums have 0.45 states per eV and atom at the Fermi level.", "The resistivity times λ is 11.4 × 10⁻¹⁶ Ω m² along b, 14.8 along a and 42.2 along c, with a harmonic mean of 16.8."]}, "run_times": {"this_property": ["r²SCAN single point with band energies, 5 runs (12 atoms, 224 k-points): from 8 s (bands at 168 k-points) to 16 s (bands at 415 k-points) on 16 vCPUs (AMD EPYC), summing to 59 s.", "BoltzTraP2, band interpolation and Boltzmann transport, 3 runs (12 atoms): from 6 s (6 bands, 168 irreducible k-points) to 9 s (7 bands, 415 irreducible k-points) on 4 vCPUs (AMD EPYC), summing to 22 s.", "Together these used 17 vCPU-minutes."]}}